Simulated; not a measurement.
{"formula": "Tb3Co11B4", "space_group": "P6/mmm", "property": "surface energy and work function", "of": {"face": "(1 0 -1 1)", "terminations": ["TbCo3B, with Co at 0.72 Å beneath it as cut", "Co, with TbCo2B2 at 0.79 Å beneath it as cut"]}, "method": {"name": "r²SCAN on a slab", "program": "our DFT code", "known_error": "In our r²SCAN tests on four faces of Fe and Ni, work functions were 0.25 to 1.0 eV too low, and Fe's mean surface energy matched measurement; other magnets' are untested."}, "notes": ["The slab was started in the crystal's magnetic order, and no other was tried at the face.", "The surface stress is rough: in our test on one face of a metal, it went from 0.8 to 1.9 N/m with the mesh and the thickness.", "The moments are sizes, for each element's outermost atoms, however deep those lie. Each is within a sphere whose radius is about 0.4 of its atom's shortest bond, so a change in that bond at the face changes the value by that alone.", "The cut breaks 31.8 Tb–Co (2.88 to 3.17 Å), 16.9 Co–Co (2.42 to 2.91 Å), 11.2 Co–B (2.04 to 2.07 Å), 9.4 Tb–B (2.91 Å) and 1.9 Tb–Tb (3.33 Å) bonds per nm², for the two new faces together.", "The slab's two sides differ, so its energy and stress are their means, and any pair of numbers is in the order of the terminations.", "The slab is bare and stoichiometric. A learned potential (PET-OMat) chose its cut and starting positions, from which r²SCAN relaxed it, with its middle held. A reconstruction may have been missed, and no other thickness was tried.", "The remaining notes are on the crystal's structure and ground state.", "Tb is calculated as trivalent, with its 4f electrons held in the core, so their moment and levels are left out. Its PAW file is pslibrary's, regenerated with an added f projector that was set by agreement with VASP.", "r²SCAN puts the magnetic metals Cr, Fe and Co too low in energy beside many of their compounds, so one that has been made can seem unstable, most of all where that element is among its competing phases.", "r²SCAN can give a metal moments that are too large, or that the real one lacks, and can choose the wrong order."], "caution": "Some of these results are doubtful; see the notes after them.", "structure": {"cell": {"a": 5.034, "c": 9.665}, "sites": [["Tb", "1a", 0, 0, 0], ["Tb", "2e", 0, 0, 0.3444], ["Co", "2c", "1/3", "2/3", 0], ["Co", "3g", 0.5, 0, 0.5], ["Co", "6i", 0.5, 0, 0.1999], ["B", "4h", "1/3", "2/3", 0.3519]], "relaxed_in": "r²SCAN", "starting_structure": "a calculated one from the Materials Project", "slab": {"atoms": 54, "thickness_A": 11.9, "surface_cell": {"a": 5.03, "b": 10.9, "gamma": 76.6}}}, "values": {"mean_surface_energy_J_per_m2": 2.33, "work_function_eV": [3.86, 4.12], "mean_tensile_surface_stress_averaged_over_directions_N_per_m": 1.7, "outer_atoms_move_out_from_slab_middle_A": [{"Co": {"least": -0.2, "greatest": -0.08}, "B": -0.07, "Tb": -0.04}, {"Co": -0.19}], "moment_within_spheres_of_topmost_atoms_μB": [{"Co": 1.8}, {"Co": 1.79}], "their_moment_within_spheres_in_the_crystal_μB": [{"Co": 1.34}, {"Co": 1.34}]}, "ground_state": {"method": "r²SCAN", "program": "our DFT code", "energy_above_hull_meV_per_atom": 41, "magnetic_order_without_4f_moments": "ferromagnetic", "kind_of_order_is_decided_in_this_method": false}, "notes_on_the_results": {"notes": ["Those differ slightly, which adds to the error of any difference between the runs, and can by itself fail a check.", "The final run, on a finer mesh than the relaxation's, leaves forces of up to 0.13 eV/Å, so the moves are rough.", "Another cut of this face gives 2.32 J/m², as the mean of its two sides.", "The remaining notes are on the crystal's structure and ground state.", "The magnetic order is undecided, since the lowest states are too close to rank with confidence."]}, "run_times": {"this_property": ["The learned potential PET-OMat, first guess at the structure, which DFT may not use (18 atoms): 11 s on 4 vCPUs (AMD EPYC).", "The learned potential PET-OMat, screening and relaxations of candidate slabs, 4 runs: from 45 s (at most 96 atoms, 1 face) to 4.3 min (at most 96 atoms, 9 faces) on 16 vCPUs, summing to 7.7 min.", "Our DFT code, r²SCAN relaxation in a fixed cell (36 atoms, 64 k-points, spin-polarised, cell with vacuum, 5 steps): 9.3 min on 16 vCPUs (Intel Xeon).", "Our DFT code, r²SCAN single point, 2 runs (spin-polarised): 66 s (18 atoms, 847 k-points) and 5.3 min (36 atoms, 121 k-points, cell with vacuum) on 16 vCPUs (Intel Xeon).", "Our DFT code, r²SCAN relaxation in a fixed cell, 3 runs (54 atoms, 32 k-points, spin-polarised, cell with vacuum): from 8.8 min (5 steps) to 24 min (6 steps) on 16 vCPUs (Intel Xeon), summing to 50 min.", "Our DFT code, r²SCAN single point, 5 runs (spin-polarised): from 4.0 min (18 atoms, 990 k-points) to 18 min (54 atoms, 55 k-points, cell with vacuum) on 16 vCPUs (Intel Xeon), summing to 58 min.", "Together these used 35 vCPU-hours.", "These runs were for 4 cuts of its faces together."]}}